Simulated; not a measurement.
{"formula": "Nd2O2S", "space_group": "P-3m1", "property": "lattice thermal conductivity", "of": {"temperature_K": 600}, "method": {"name": "the phonons' Boltzmann equation with three-phonon, four-phonon and isotope scattering, and wave-like tunnelling between branches, on forces from r²SCAN", "program": "Our DFT code, phono3py 4.13 and FourPhonon 1.3, with our own scripts for the force constants", "known_error": "In our test of r²SCAN near 300 K on 44 crystals that are bonded in three dimensions, it lay typically 13% above single crystals' measured values and 50% above polycrystals', and one in ten was off by a factor of 2."}, "notes": ["The conductivity is a mean over directions, for the perfect lattice as it is at 0 K, whether or not that survives to this temperature.", "The force constants were fitted to the forces in 114 randomly displaced supercells, with Born charges found by perturbation theory in our DFT code with r²SCAN.", "The strongest bonds set the cubic forces' share, which says little of a loosely held atom.", "The carriers' medians are weighted by the heat that each mode carries, and that of the free path needn't be the product of the other two. These medians follow whichever modes still carry the heat, so more scattering can raise them.", "Branches are counted from the lowest at each wavevector.", "The phonons' mesh has 2,601 wavevectors, and a listed mode's share of the heat is that of all its equivalent wavevectors together. The modes nearest Γ also stand for the longer waves that the mesh misses, so their shares, and those of the lowest frequencies, depend on the mesh.", "Tunnelling between branches is in the conductivity, and is left out of the shares of the heat and of the medians.", "The grains' walls are taken to scatter every phonon. The values by axis within one grain have the bulk crystal's tunnelling.", "The 4f levels of Nd, which scatter phonons and hold heat in a real crystal, are left out.", "Wavevectors q are in the reciprocal axes of the conventional cell.", "Our tests of these vibrations against measurement had no crystal with a partly filled 4f shell in the core.", "The remaining notes are on the crystal's structure and ground state.", "Nd is calculated as trivalent, with its 4f electrons held in the core, so their moment and levels are left out. Its PAW file is pslibrary's, regenerated with an added f projector that was set by agreement with VASP.", "The gap in r²SCAN is usually too narrow, but the 4f levels that are left out, above all Pr's and Tb's, can really lie inside a wide gap, and make the real one narrower still."], "structure": {"cell": {"a": 3.971, "c": 6.836}, "sites": [["Nd", "2d", "1/3", "2/3", 0.2808], ["O", "2d", "1/3", "2/3", 0.629], ["S", "1a", 0, 0, 0]], "relaxed_in": "r²SCAN", "starting_structure": "a measured one from the Crystallography Open Database"}, "values": {"conductivity_W_per_m_K": 6.6, "conductivity_by_axis_W_per_m_K": {"a": 7.3, "b": 7.3, "c": 5.1}, "isotopically_pure_conductivity_W_per_m_K": 6.7, "conductivity_in_100_nm_grains_W_per_m_K": 4.4, "conductivity_by_axis_within_one_100_nm_grain_W_per_m_K": {"a": 5.2, "b": 5.2, "c": 2.9}, "frequency_below_which_heat_is_carried_in_100_nm_grains_cm-1": {"50%": 82, "90%": 172}, "percent_of_heat_by_the_lowest_three_branches_in_100_nm_grains": 76, "lattice_thermal_diffusivity_mm2_per_s": 3.1, "isochoric_heat_capacity_MJ_per_m3_K": 2.13, "heat_carriers": {"median_free_path_nm": 34, "median_speed_km_per_s": 2.7, "median_lifetime_ps": 11, "percent_of_heat_capacity_that_carries_half_the_heat": 1.4}, "frequency_below_which_heat_is_carried_cm-1": {"50%": 65, "90%": 142}, "percent_of_heat_by_frequency_cm-1": {"0 to 20": 3, "20 to 40": 23, "40 to 60": 17, "60 to 80": 18, "80 to 100": 15, "100 to 120": 9, "120 to 140": 5, "140 to 160": 3, "160 to 180": 2, "180 to 200": 1, "over 200": 5}, "percent_of_heat_by_branch": {"1": 29, "2": 24, "3": 30, "4": 5, "5": 5, "6": 2, "7 to 15": 4}, "modes_that_carry_the_most_heat": [{"branch": 3, "at": "q = (1/17, 0, 0)", "equivalent_wavevectors": 6, "frequency_cm-1": 31, "speed_km_per_s": 5.5, "lifetime_ps": 71, "percent_of_heat": 6.1}, {"branch": 3, "at": "q = (0, 0, 1/9)", "equivalent_wavevectors": 2, "frequency_cm-1": 29, "speed_km_per_s": 5.3, "lifetime_ps": 150, "percent_of_heat": 4.2}, {"branch": 3, "at": "q = (1/17, 0, 1/9)", "equivalent_wavevectors": 6, "frequency_cm-1": 44, "speed_km_per_s": 5.4, "lifetime_ps": 34, "percent_of_heat": 2.5}, {"branch": 1, "at": "q = (0, 1/17, 1/9)", "equivalent_wavevectors": 6, "frequency_cm-1": 24, "speed_km_per_s": 3.0, "lifetime_ps": 94, "percent_of_heat": 2.1}, {"branch": 3, "at": "q = (1/17, 1/17, 1/9)", "equivalent_wavevectors": 12, "frequency_cm-1": 61, "speed_km_per_s": 5.1, "lifetime_ps": 15, "percent_of_heat": 1.6}, {"branch": 1, "at": "q = (1/17, 0, 0)", "equivalent_wavevectors": 6, "frequency_cm-1": 16, "speed_km_per_s": 2.9, "lifetime_ps": 65, "percent_of_heat": 1.5}, {"branch": 3, "at": "q = (0, 1/17, 1/9)", "equivalent_wavevectors": 6, "frequency_cm-1": 43, "speed_km_per_s": 5.3, "lifetime_ps": 21, "percent_of_heat": 1.5}, {"branch": 1, "at": "q = (0, 2/17, 1/9)", "equivalent_wavevectors": 6, "frequency_cm-1": 36, "speed_km_per_s": 2.6, "lifetime_ps": 95, "percent_of_heat": 1.3}], "heat_capacity_weighted_anharmonic_linewidth_percent_of_frequency": 2.8, "cubic_forces_at_classical_thermal_displacements_percent_of_harmonic": 21, "four_phonon_percent_of_heat_carrying_phonons_scattering": 8, "tunnelling_percent_of_conductivity": 2}, "ground_state": {"method": "r²SCAN", "program": "our DFT code", "energy_above_hull_meV_per_atom": 0, "magnetic_order_without_4f_moments": "none"}, "notes_on_the_results": {"notes": ["The conductivity would be 9% higher without four-phonon scattering, and 2% lower in the relaxation-time approximation.", "Our own correction for the longest sound waves, which phono3py's mesh samples poorly, gives 9% of the conductivity.", "Tunnelling isn't calculated again for the mean values without four-phonon scattering, with one isotope of each element and in grains, but is held at 0.16 W/(m K).", "By the fitted force constants, the lowest optical mode at Γ is 107 cm⁻¹, moving the atoms mostly perpendicular to c, with 98% of its kinetic energy on Nd; and the lowest mode of the waves that double the cell, at A, is 64 cm⁻¹, moving the atoms mostly perpendicular to c, with 92% of its kinetic energy on Nd.", "A separate calculation of its harmonic spectrum, by frozen waves, found no imaginary mode at its own wavevectors."]}, "run_times": {"this_property": ["Drawing of randomly displaced supercells: 1 s on 4 vCPUs (AMD EPYC).", "Our DFT code, r²SCAN single point, 116 runs: from 8 s (20 atoms, 2×2×2 k-mesh) to 28 s (30 atoms, 12 k-points) on 4 vCPUs (AMD EPYC), summing to 25 min.", "Our DFT code, r²SCAN single point, 2 runs (30 atoms, 18 k-points): 11 to 16 s each on 16 vCPUs (AMD EPYC).", "Our DFT code, r²SCAN DFPT permittivity and Born charges with their ground state (5 atoms, 144 k-points, 144-point k-mesh for the field's response in a reduced basis, 600-point k-mesh for the sum of the electric susceptibility): 58 s on 4 vCPUs (AMD EPYC).", "phono3py and FourPhonon, phonon Boltzmann transport with three-phonon scattering and randomly sampled four-phonon processes, after a fit of force constants to given forces (5 atoms, 2,601 three-phonon q-points): 2.4 min on 16 vCPUs (Intel Xeon).", "Together these used 2.5 vCPU-hours."]}}